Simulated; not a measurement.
{"formula": "Mn2WO5", "space_group": "C2/c", "property": "altermagnetism and spin splitting", "method": {"name": "r²SCAN+U (U = 1.7 eV on Mn and 3 eV on W)", "program": "dft", "known_error": "Its classing of a given order agreed with a second analysis for all 137 antiferromagnets in our tests, and r²SCAN overstated the largest splitting by 40% in the one metal that we set against photoemission (Yang et al., arXiv:2405.12575)."}, "notes": ["These values belong to the calculated collinear order, which may well not be the real one, and another order would have others.", "The remaining notes are on the crystal's structure and ground state.", "In our tests on oxides of divalent Mn or Ni, the gap in r²SCAN with a U was mostly too narrow, by up to 1.8 eV.", "r²SCAN+U can choose the wrong magnetic order, or give one to a crystal that really has none."], "values": {"is_altermagnet": true, "largest_spin_moment_within_a_sphere_μB": 4.07, "wave_type": "d", "mean_splitting_in_the_top_1_eV_of_filled_states_eV": 0.079, "mean_splitting_in_the_bottom_1_eV_of_empty_states_eV": 0.038, "largest_splitting_in_those_filled_states_eV": 0.496, "is_clearly_below_other_sorts_of_order": false, "best_other_order_less_best_altermagnet_meV_per_magnetic_atom": null}, "structure": {"cell": {"a": 10.829, "b": 5.187, "c": 7.274, "beta": 111.72}, "sites": [["Mn", "8f", 0.1435, 0.4982, 0.2555], ["W", "4a", 0, 0, 0], ["O", "4e", 0, 0.8436, 0.25], ["O", "8f", 0.0801, 0.3092, 0.4614], ["O", "8f", 0.1698, 0.1469, 0.1366]], "relaxed_in": "r²SCAN+U (U = 1.7 eV on Mn and 3 eV on W)", "starting_structure": "a calculated one from the Alexandria database"}, "ground_state": {"method": "r²SCAN+U", "program": "dft", "energy_above_hull_meV_per_atom": 50, "magnetic_order": "antiferromagnetic"}, "notes_on_the_results": {"notes": ["In the calculated order, spins are opposed in all of the Mn–Mn pairs at 3.08 Å and in all at 3.49 Å. The real crystal's pattern can be another.", "It is an altermagnet, of d-wave type. No translation or inversion takes one spin's atoms to the other's, but a twofold rotation does. So the two spins' bands are split, with a sign that changes across two surfaces through Γ. Of the orders that were searched, the best that isn't an altermagnet came out no higher than it. That compares the best order of each sort on the structure and k-points of the search's rougher runs, and so leaves out what each gains by relaxing. An order that alternates from cell to cell is no altermagnet. For each of the 5 distinct ways to double the cell, the one that is most like this order was also run, with no atom moved from this order's own relaxed structure. The lowest of those, which alternates across the (100) planes, lies within 0.5 meV per Mn of it, which is too close to rank.", "The splittings leave out spin–orbit coupling, and are between each band and the same band of the other spin at its k-point. A mean splitting is over a mesh of 1,009 k-points that is skewed to keep off the planes where symmetry allows no splitting. The largest splitting found in the top 1 eV of the filled states is 0.50 eV, between −1.12 and −0.63 eV from the valence top, at a point near k = (0.48, 0.27, −0.14). Bands are paired in order of energy, which understates a splitting where they cross. Here k is in the reciprocal axes of the conventional cell."]}, "run_times": {"this_property": ["r²SCAN+U single point with band energies (16 atoms, 200 k-points, bands at 504 k-points, spin-polarised): 35 s on 16 vCPUs (AMD EPYC).", "r²SCAN+U single point, 6 runs (spin-polarised): from 12 s (16 atoms, 120 k-points) to 30 s (32 atoms, 60 k-points) on 16 vCPUs (AMD EPYC), summing to 2.2 min.", "Together these used 44 vCPU-minutes."]}}